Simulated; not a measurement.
{"material": "amorphous Ta₆₁Al₁₉Nb₁₂Si₈ oxide", "nominal_atomic_percent": {"Al": 5.81, "Nb": 3.67, "O": 69.42, "Si": 2.45, "Ta": 18.65}, "how_its_cells_were_made": "The learned potential PET-MAD-S 1.6 cooled 6 melts of about 99 atoms (starting temperature 4000 to 4400 K) at 89 to 97 K/ps, with its pressure corrected to DFT's, to 45% of their starting temperature, and then to 300 K in a few ps. VASP, in r²SCAN+rVV10 without spin, then relaxed each glass's atoms and volume at 0 K. Springs kept the hot anions from pairing. So fast a quench leaves more disorder than a real glass has, and the composition may really crystallise or unmix.", "cell": "Number 2 of 6. One cell's values scatter about the glass's.", "atoms_in_the_cell": {"Al": 6, "Nb": 3, "O": 70, "Si": 3, "Ta": 19}, "structure": {"method": "A learned potential's quench, last relaxed in r²SCAN+rVV10 by our DFT code.", "cubic_cell_side_angstrom": 11.226, "positions_angstrom": {"Al": [[4.25, 6.06, 1.97], [1.95, 5.4, 4.84], [4.61, 7.0, 4.92], [0.54, 1.68, 8.89], [7.58, 9.41, 8.87], [2.13, 8.35, 6.07]], "Nb": [[7.93, 1.1, 1.23], [6.29, 9.78, 5.91], [1.44, 0.05, 4.34]], "O": [[7.68, 4.17, 2.36], [2.6, 4.76, 3.32], [4.35, 9.71, 1.03], [2.27, 1.59, 4.92], [7.44, 5.47, 5.09], [9.37, 7.36, 5.84], [1.63, 1.79, 10.27], [9.24, 10.92, 1.57], [3.19, 1.31, 7.44], [7.28, 1.35, 2.92], [2.36, 8.19, 11.18], [9.87, 9.82, 7.35], [2.95, 5.64, 0.83], [0.8, 8.72, 9.11], [2.37, 10.12, 5.94], [0.28, 5.78, 4.99], [9.5, 8.02, 0.81], [1.68, 6.06, 9.06], [7.23, 5.01, 8.09], [4.91, 4.27, 1.93], [10.37, 8.58, 3.74], [7.1, 8.83, 7.29], [7.84, 6.91, 10.27], [2.83, 6.99, 5.16], [3.33, 7.57, 2.51], [0.57, 9.11, 1.7], [5.32, 6.19, 3.52], [10.66, 5.76, 7.49], [4.93, 3.46, 7.16], [0.41, 3.34, 8.41], [7.46, 2.44, 11.08], [0.48, 0.66, 2.77], [3.62, 10.02, 9.48], [5.54, 6.83, 0.95], [8.12, 9.86, 5.0], [10.46, 6.65, 10.04], [4.35, 7.0, 9.48], [4.46, 2.97, 4.57], [0.57, 4.49, 10.98], [9.16, 8.99, 9.63], [9.45, 5.55, 3.19], [6.21, 8.97, 9.96], [10.07, 1.03, 8.69], [11.08, 10.68, 5.14], [2.9, 8.46, 7.64], [1.98, 11.02, 0.84], [7.95, 7.41, 2.79], [1.13, 0.03, 8.27], [7.76, 2.45, 8.35], [8.63, 0.95, 6.45], [9.51, 2.29, 1.37], [2.47, 10.06, 3.35], [4.92, 10.45, 7.14], [6.95, 3.05, 5.53], [0.44, 8.03, 6.24], [6.13, 4.82, 10.37], [5.15, 6.07, 6.29], [6.71, 11.13, 0.35], [2.32, 3.03, 1.37], [7.67, 11.13, 8.74], [9.37, 4.28, 9.83], [4.04, 1.44, 2.06], [10.93, 10.9, 10.68], [0.17, 3.84, 2.62], [9.35, 2.45, 4.25], [6.21, 0.36, 5.2], [2.39, 4.23, 6.1], [4.4, 0.98, 10.62], [5.23, 8.63, 4.97], [0.36, 6.44, 1.92]], "Si": [[9.29, 7.59, 10.49], [10.78, 6.62, 6.14], [8.56, 1.06, 8.08]], "Ta": [[7.64, 3.74, 9.72], [2.62, 9.02, 1.67], [7.27, 5.76, 3.29], [9.97, 7.29, 2.49], [3.47, 2.76, 6.18], [10.9, 10.11, 8.92], [11.17, 5.0, 9.18], [2.54, 7.64, 9.39], [5.15, 10.41, 10.77], [3.17, 10.64, 7.7], [1.35, 4.87, 1.37], [7.68, 1.54, 4.92], [5.95, 6.67, 10.43], [3.8, 3.15, 2.78], [2.84, 1.39, 0.38], [11.12, 10.78, 1.33], [9.79, 9.23, 5.52], [9.58, 3.53, 2.78], [6.33, 4.67, 6.55]]}}, "density": {"method": "The volume that VASP's r²SCAN+rVV10 gave after the learned potential's quench.", "known_error": "It was 4% from the measured density (root mean square) in 45 oxide glasses and dense films.", "g_per_cm3": 5.97}, "thermal_conductivity": {"method": "Calculated by the harmonic theory of Allen and Feldman, in r²SCAN+rVV10 without spin, by our plane-wave PAW DFT code. That relaxed the cell's atoms again at its volume, to 0.003 eV/Å, and found its force constants by perturbation theory, at 500 eV and Γ. They were interpolated to 4×4×4 wavevectors, with the long-ranged forces of the Born charges. A mode's diffusivity sums its couplings to the others by the heat flux, and we gave that sum's delta function a Gaussian's standard deviation of 1.2 meV, which is four spacings of the lower half of the modes. The modes have Bose–Einstein statistics, and the structure is frozen at every temperature. Anharmonicity, the long free paths of sound waves, any electrons' heat and a film's interfaces are left out.", "known_error": "It usually reads low, and it failed its check on films. For about 55 bulk oxide glasses at room temperature, it gave a median 0.8 of the measured value, and 0.65 to 1.1 for eight in ten. About a quarter of those were measured as diffusivities, which we multiplied by our own heat capacities. For 19 oxide and nitride films the median was 0.8 too, but that range was 0.5 to 1.6, and it predicted the changes between one laboratory's films no better than assuming none. In–Zn and In–Ga–Zn oxides read 0.45 to 0.75, and no oxide of Hf or Zr could be checked. Other temperatures are nearly unchecked, and the cold values can be much lower still, as Si₃N₄'s was at 100 K.", "at_300_k_w_per_m_k": 0.64, "along_x_y_and_z_at_300_k_w_per_m_k": [0.615, 0.634, 0.671], "by_temperature_w_per_m_k": {"100 K": 0.34, "150 K": 0.455, "200 K": 0.536, "250 K": 0.595, "300 K": 0.64, "400 K": 0.702, "500 K": 0.739, "600 K": 0.763}}, "dielectric_response": {"method": "Perturbation theory in r²SCAN+rVV10 by our DFT code, on a shifted 2×2×2 mesh, with the ions' part from the harmonic modes at Γ. One soft mode can dominate that part in a cell.", "known_error": "These weren't themselves checked against measurements. In 356 oxide cells both constants were a median 2% above those of a method in VASP, whose static constant erred by about 25% against measured oxides. That one was 1.6 to 1.8 times too high for five of nine films with much La or Zr, and only 0.4 to 0.6 of the four highest measured constants, those of Nb₂O₅, SrTa₂O₆, LaLuO₃ and a bismuth borate.", "electronic_dielectric_constant": 3.72, "static_dielectric_constant": 13.7, "mean_born_charges_e": {"Al": 3.17, "Nb": 6.03, "O": -2.26, "Si": 3.69, "Ta": 5.8}}, "run_times": ["r²SCAN+rVV10 relaxation, perturbation theory with a field and Allen–Feldman sums in our DFT code (101 atoms): 549 s on 16 vCPUs (AMD EPYC)."]}